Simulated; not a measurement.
{"material": "A free film of polar orthorhombic (Pca2₁) HfO2 with (011) faces, 8 layers of cations thick, at its crystal's own lattice, with 1 × (Cl⁻ added on the polarisation's positive face and H⁺ added on its negative one) in the cell", "series": ["A free film of polar orthorhombic (Pca2₁) HfO2 with (011) faces, 8 layers of cations thick, at its crystal's own lattice. What changes is what cancels the polarisation's bound charge.", "A free film of a compound in the phase polar orthorhombic (Pca2₁) with (011) faces, 8 layers of cations thick, at its crystal's own lattice, with 1 × (Cl⁻ added on the polarisation's positive face and H⁺ added on its negative one) in the cell. What changes is the compound."], "method": "Plane-wave PAW DFT in VASP 6.6.1, with static nuclei and a 600 eV cutoff, on a neutral periodic film of Hf16O32HCl with 14 Å of vacuum and a dipole correction. It was cut from the crystal's r²SCAN+rVV10 structure (indexed on a cell of 5.225, 5.015 and 5.038 Å at 90.0°, 90.0° and 90.0°), with a face of 5.225 × 7.108 Å at 90.0°. Energies are on a 2×1 k-mesh that is shifted off Γ. Levels are on a 2×2 one with Γ, which can miss a band's edge, and so are HSE06's energies, as differences from r²SCAN+rVV10's. One-shot HSE06 is HSE06's energy and levels on r²SCAN+rVV10's orbitals, without self-consistency. There is no vibrational energy, substrate or electrode. The learned potential PET-MAD, with an electrostatic term of ours, relaxed 738 arrangements of a face on 1 cut of the crystal, with the inside held, and then 24 whole films. With its steps, r²SCAN+rVV10 relaxed 2 structures, and this is the lowest that keeps the phase. The others ended +0.21 eV from it. No larger cell was searched, and no other phase unless the film fell into it. Every atom was free, with no symmetry. The other functionals' values are single points on that structure and on its crystal's. By our own marks, a film keeps its phase if at most a twentieth of its middle layers' bonds break, as few are new, and as vectors they lie within 0.35 Å of the crystal's on average. A bond that moves by over 1.2 Å counts as broken.", "known_errors": ["We have no measured energy for this sort of ending.", "The crystals' ionisation energies in HSE06, one-shot or self-consistent, against 9 from photoemission on oxides and GaN: 7% off on average (our mark is 10%), and 3 are too large in size; the changes between them are 71% off (mark 50%), and 24 of 27 go the right way. This missed our marks.", "A search with twice the effort, from another seed, found a lower form, by over 0.02 J/m², in 3 of 34 films with an ending or moved ions that keep their phase. The largest gain was 0.09 J/m², or 8% of their mean surface energy.", "The records give the forms so found, but a film with no such start may have missed as much.", "With hydrogen on the faces, the levels depend on which of several nearly tied arrangements is lowest. In 33 of our first 94 watered films with several forms, those within 0.1 eV of each other differed by over 0.5 eV in the vacuum's step, and by up to 1.9 eV, or 30% of an ionisation energy.", "In PBEsol, Quantum ESPRESSO's energies for each area differ from VASP's by 1.1% on average, in 82 of our bare films.", "On average over the 348 of our bare HfO2 films that had both, one-shot HSE06 differs from self-consistent HSE06 by 0.3% in the energy for each area, +0.05 eV (+0.6%) in the ionisation energy and +0.13 eV (+2.5%) in the gap.", "Another code, our DFT code, with its own PAW files, puts the polar, antipolar and tetragonal crystals' r²SCAN+rVV10 energies over the monoclinic's within 2.1 meV per cation of VASP's, and within 3.5%."], "doubts": ["Some of these results are doubtful; see the notes after them."], "thickness_at_the_crystal's_density_nm": 1.42, "r²SCAN+rVV10_phase": "Of the 81 bonds that its middle has as cut, it has broken 0, and it has made 1 new. As vectors they lie 0.10 Å from the crystal's. The coordination there is 6.8. So it keeps its phase.", "energies": {"about": "The film's energy over that of its crystal and the gases, for the area of its two faces, so it's their mean. The cell takes up 1 HCl, as free molecules at 0 K.", "surface_energy_J_per_m2": {"r²SCAN+rVV10": 1.386, "r²SCAN": 1.162, "PBEsol": 1.073, "LDA": 1.241, "one-shot HSE06": 1.047, "HSE06": 1.042, "spread_as_percent_of_the_main_value": 25}, "the_compound's_usual_phase": "monoclinic (P2₁/c)", "the_film's_energy_over_that_phase's_crystal_and_the_gases_meV_per_cation": {"r²SCAN+rVV10": 446.4, "r²SCAN": 398.5, "PBEsol": 370.9, "LDA": 408.2, "one-shot HSE06": 375.3, "HSE06": 374.4}, "its_own_crystal's_part_of_that_meV_per_cation": {"r²SCAN+rVV10": 44.8, "r²SCAN": 61.7, "PBEsol": 60.0, "LDA": 48.6, "one-shot HSE06": 71.9, "HSE06": 72.4}, "energy_of_the_change_from_the_bare_film_eV": {"for": "each pair of charges", "r²SCAN+rVV10": -3.569, "r²SCAN": -3.365, "PBEsol": -3.153, "LDA": -3.423, "one-shot HSE06": -3.169, "HSE06": -3.158, "methods_agree_on_the_sign": "yes"}}, "r²SCAN+rVV10_stress": {"about": "The film's stress beyond its crystal's, as the mean of its two faces. It's positive where a face would shrink, and x is along the cell's first axis.", "surface_stress_N_per_m": {"xx": -0.22, "yy": 4.08, "xy": 0.09}}, "r²SCAN+rVV10_polarisation": {"the_crystal's_bound_charge_by_formal_charges": "0.91 e on each face of the cell (39 μC/cm²), positive on the bottom", "opposite_charge_of_the_moved_ions_e": 1, "cations'_mean_shift_against_the_anions_along_x_y_and_the_normal_A": {"in_the_crystal": [0.0, 0.204, -0.203], "in_the_film's_middle": [0.005, 0.216, -0.213]}, "about_that_shift": "The film's is the crystal's, plus the mean change in each middle cation's offset from the centre of the 8 anions that are its nearest in the unstrained crystal.", "that_shift_in_the_middle_along_the_crystal's_as_percent_of_it": 106}, "levels_eV": {"the_top's_vacuum_over_the_bottom's": {"r²SCAN+rVV10": -2.72, "r²SCAN": -2.74, "PBEsol": -2.54, "LDA": -2.47, "HSE06": -2.89}, "about_the_edges": "Against the vacuum beside each face. The film's own edges are its last filled and first empty levels, wherever in the film they lie. The crystal's edges are those of the bulk, placed by the mean potential at the middle layers' cations, so they leave out surface states and confinement.", "the_film's_own_edges": {"r²SCAN+rVV10": {"top": {"ionisation_energy": 5.66, "electron_affinity": 1.57}, "bottom": {"ionisation_energy": 8.38, "electron_affinity": 4.29}, "gap": 4.09}, "one-shot HSE06": {"top": {"ionisation_energy": 6.37, "electron_affinity": 1.23}, "bottom": {"ionisation_energy": 9.1, "electron_affinity": 3.95}, "gap": 5.14}, "HSE06": {"top": {"ionisation_energy": 6.18, "electron_affinity": 1.31}, "bottom": {"ionisation_energy": 9.07, "electron_affinity": 4.19}, "gap": 4.87}}, "the_crystal's_edges": {"r²SCAN+rVV10": {"top": {"ionisation_energy": 6.18, "electron_affinity": 1.17}, "bottom": {"ionisation_energy": 8.9, "electron_affinity": 3.89}, "gap": 5.01}, "one-shot HSE06": {"top": {"ionisation_energy": 6.93, "electron_affinity": 0.66}, "bottom": {"ionisation_energy": 9.65, "electron_affinity": 3.38}, "gap": 6.27}, "HSE06": {"top": {"ionisation_energy": 6.84, "electron_affinity": 0.66}, "bottom": {"ionisation_energy": 9.72, "electron_affinity": 3.54}, "gap": 6.18}}, "change_in_the_crystal's_ionisation_energy_from_the_bare_film_as_the_faces'_mean": {"r²SCAN+rVV10": 1.19, "one-shot HSE06": 1.18, "HSE06": 1.23, "methods_agree_on_the_sign": "yes"}}, "r²SCAN+rVV10_structure": {"about": "Coordinations are Hoppe's effective ones, with their weighted bond lengths. An anion's charge is Bader's, with its hydrogens'. A face's anions are those down to 1.2 Å under its outer layer of cations.", "space_group_within_0.05_A": "P1", "its_cut_leaves_two_like_faces": false, "the_crystal": {"coordination": 6.8, "bond_A": 2.131, "bader_charge_e": 2.66, "anions": ["4 O on 3 cations at 2.10 Å, -1.32 e", "4 O on 4 cations at 2.17 Å, -1.34 e"]}, "layers_of_cations_from_the_top": {"coordination": [5.3, 6.9, 6.7, 6.8, 6.7, 6.8, 6.5, 5.5], "bond_A": [2.08, 2.137, 2.129, 2.131, 2.131, 2.134, 2.126, 2.121], "bader_charge_e": [2.61, 2.67, 2.66, 2.66, 2.66, 2.66, 2.64, 2.59]}, "spacings_between_them_A": [1.603, 1.861, 1.738, 1.82, 1.722, 1.962, 1.394], "their_changes_from_the_crystal's_percent": [-9.8, 4.7, -2.2, 2.4, -3.1, 10.4, -21.5], "each_face's_anions_and_any_foreign_ones_inside": {"top": ["1 O on 2 cations at 2.05 Å, -1.31 e", "3 O on 3 cations at 2.11 Å, -1.31 e", "1 OH on 2 cations at 2.19 Å, -0.71 e"], "bottom": ["1 Cl on 1 cation at 2.35 Å, -0.64 e", "1 O on 2 cations at 1.97 Å, -1.25 e", "3 O on 3 cations at 2.09 Å, -1.28 e"]}, "cell_A": [[5.225, 0.0, 0.0], [0.0, 7.108, 0.0], [0.0, 0.0, 29.4]], "fractional_positions": {"H": "0.0091 0.9077 0.7625", "O": "0.4015 0.9750 0.7601; 0.2702 0.5006 0.7437; 0.8780 0.8784 0.7404; 0.7364 0.4563 0.7341; 0.1273 0.2119 0.6980; 0.2320 0.7541 0.6819; 0.6323 0.1411 0.6798; 0.7283 0.7182 0.6719; 0.3605 0.4649 0.6396; 0.8631 0.3977 0.6229; 0.2621 0.0058 0.6213; 0.7608 0.9641 0.6103; 0.1264 0.7174 0.5784; 0.2331 0.2580 0.5607; 0.6281 0.6432 0.5604; 0.7350 0.2183 0.5510; 0.3726 0.9655 0.5195; 0.2667 0.5114 0.5003; 0.8724 0.8940 0.4992; 0.7601 0.4693 0.4910; 0.1270 0.2179 0.4597; 0.6180 0.1340 0.4397; 0.2417 0.7642 0.4384; 0.7399 0.7183 0.4283; 0.8547 0.3755 0.3885; 0.3168 0.4727 0.3874; 0.2504 0.0225 0.3771; 0.7524 0.9727 0.3654; 0.1639 0.7396 0.3276; 0.6724 0.6151 0.3275; 0.2556 0.2551 0.3127; 0.7700 0.2420 0.3097", "Hf": "0.4542 0.2359 0.7340; 0.5161 0.7206 0.7318; 0.0165 0.4930 0.6848; 0.9653 0.9731 0.6720; 0.4610 0.7399 0.6171; 0.5287 0.2316 0.6131; 0.0307 0.9964 0.5569; 0.9638 0.4779 0.5550; 0.4674 0.2421 0.4966; 0.5347 0.7337 0.4915; 0.0339 0.5055 0.4408; 0.9615 0.9882 0.4301; 0.4680 0.7513 0.3725; 0.5276 0.2345 0.3650; 0.0019 0.4753 0.3290; 0.0246 0.0229 0.3136", "Cl": "0.9866 0.9252 0.2375"}}, "notes_on_the_results": {"doubts": ["The bare film that its change counts from is only metastable, 0.36 J/m² over one that has left the phase, in r²SCAN+rVV10."]}, "run_times": ["a crystal's r²SCAN+rVV10 relaxation in VASP, with steps from PET-MAD (12 atoms): 430 s on 8 vCPUs (AMD EPYC).", "a search of the faces with the learned potential PET-MAD, 5 runs (48 to 50 atoms): 221 to 435 s each on 16 vCPUs (AMD EPYC, Intel Xeon).", "a film's r²SCAN+rVV10 relaxation in VASP, with steps from PET-MAD, 9 runs (48 to 50 atoms): 465 to 2,194 s each on 16 vCPUs (AMD EPYC, Intel Xeon).", "relaxations with the learned potential PET-MAD, 2 runs (48 to 50 atoms): 27 to 75 s each on 8 vCPUs (AMD EPYC, Intel Xeon).", "a film's single points in VASP, in r²SCAN+rVV10, r²SCAN, PBEsol and the LDA, with Bader's charges by critic2, 2 runs (48 to 50 atoms): 527 to 600 s each on 16 vCPUs (Intel Xeon).", "a film's one-shot HSE06 single point in VASP, after one in r²SCAN+rVV10, 2 runs (48 to 50 atoms): 608 to 728 s each on 16 vCPUs (AMD EPYC, Intel Xeon).", "a film's HSE06 single point in VASP, after one in r²SCAN+rVV10, 2 runs (48 to 50 atoms): 4,595 to 4,688 s each on 32 vCPUs (AMD EPYC).", "a crystal's single points in VASP, in r²SCAN+rVV10, r²SCAN, PBEsol and the LDA, with Bader's charges by critic2, 2 runs (12 atoms): 138 to 257 s each on 8 vCPUs (AMD EPYC, Intel Xeon).", "a crystal's one-shot HSE06 single point in VASP, after one in r²SCAN+rVV10, 3 runs (12 atoms): 124 to 135 s each on 8 vCPUs (AMD EPYC, Intel Xeon).", "a crystal's HSE06 single point in VASP, after one in r²SCAN+rVV10, 3 runs (12 atoms): 583 to 711 s each on 32 vCPUs (AMD EPYC).", "a crystal's r²SCAN+rVV10 relaxation in VASP, with steps from PET-MAD (12 atoms): 473 s on 16 vCPUs (AMD EPYC).", "a crystal's single points in VASP, in r²SCAN+rVV10, r²SCAN, PBEsol and the LDA, with Bader's charges by critic2 (12 atoms): 176 s on 16 vCPUs (AMD EPYC).", "a molecule's r²SCAN+rVV10 relaxation in VASP, and its single points in the other functionals (2 atoms): 239 s on 16 vCPUs (AMD EPYC)."]}